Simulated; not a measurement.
{"formula": "LiMnBO3", "space_group": "P-6", "property": "magnetocrystalline anisotropy and orbital moments", "method": {"name": "r²SCAN with spin–orbit coupling, in the projected form, by second variation, without the spins' canting", "program": "dft", "known_error": "On insulators with first-row d³ or high-spin d⁵ ions in our tests, it missed the measured anisotropy by up to 0.35 meV per magnetic atom. On eight of those in the DFT code, second variation missed by up to 0.13 meV, which was half of that crystal's measured value, and gave the wrong sign for one with a tiny anisotropy. r²SCAN has no unique form for spins that can tilt. On 60 random magnets with small cells, in the DFT code but with older PAW data and coarser k-meshes, the spin–orbit part in its multicollinear form, which we trust less, differed from the projected form's by a median of 21%, and had the other sign for 6."}, "notes": ["These values belong to the calculated collinear order, which may well not be the real one, and another order would have others.", "In the calculated order, spins are opposed in all of the Mn–Mn pairs at 3.13 Å and in none at 4.39 Å. The real crystal's pattern can be another.", "The anisotropy is for 0 K, and includes the dipolar energy.", "An element's sites are numbered as they come in the structure.", "The remaining notes are on the crystal's structure and ground state.", "In our tests on oxides of divalent Mn or Ni, the gap in r²SCAN with a U was mostly too narrow, by up to 1.8 eV.", "r²SCAN+U can choose the wrong magnetic order, or give one to a crystal that really has none."], "values": {"anisotropy_constant_MJ_per_m3": -0.23, "anisotropy_energy_meV_per_magnetic_atom": -0.087, "easy_plane_at_right_angles_to": "c", "direction_is_clear_of_the_known_error": false}, "structure": {"cell": {"a": 8.17, "c": 3.132}, "sites": [["Li", "3j", 0.3666, 0.049, 0], ["Mn", "3k", 0.0369, 0.6927, 0.5], ["B", "1a", 0, 0, 0], ["B", "1c", "1/3", "2/3", 0], ["B", "1f", "2/3", "1/3", 0.5], ["O", "3j", 0.0894, 0.8949, 0], ["O", "3j", 0.1388, 0.5833, 0], ["O", "3k", 0.4724, 0.2165, 0.5]], "relaxed_in": "r²SCAN+U (U = 1.7 eV on Mn)", "starting_structure": "a measured one from the Crystallography Open Database"}, "ground_state": {"method": "r²SCAN+U", "program": "dft", "energy_above_hull_meV_per_atom": 0, "magnetic_order": "antiferromagnetic"}, "notes_on_the_results": {"notes": ["Spin–orbit coupling is added to the collinear state by second variation. In r²SCAN the spin moments within atomic spheres are Mn ±4.10, O3 ±0.03 μB. This calculation leaves out the U, so its moments and gap differ from the ground state's. Without spin–orbit coupling, and on a rough k-mesh, the gap is about 2.7 eV.", "The spins come out lying in the plane at right angles to c. Along c they cost 0.087 meV per magnetic atom more, so K = −0.232 MJ/m³. In our tests on insulators semilocal functionals have missed by as much as this K, so which direction is easiest is in some doubt. The order has less symmetry than the crystal, and this is for the domain whose spins are reversed by the shortest step along [110] and kept by that along a.", "In meV per magnetic atom, the energy along [1 −0.11 0] less that along c is made of +0.030 from spin–orbit coupling in second variation and −0.117 from the dipolar fields between the atoms (without a sample's shape). Half the change in each element's spin–orbit energy is Li +0.000, Mn +0.033, B +0.000, O −0.002. That splits what two elements cause together equally between them, and would add up to the first part if second order were exact.", "Orbital moments projected on orthogonalised (Löwdin) atomic orbitals are all under 0.002 μB.", "The dipolar part is summed over the spin density of the run without spin–orbit coupling. It leaves out each atom's field on itself, taking an atom to be all the points that lie nearest to it. With touching spheres as the atoms, it would be −0.125 meV per magnetic atom, in place of −0.117.", "In its projected form, r²SCAN sees the spin density only along the direction that is being tested, so a tilt of the spins away from that direction has no exchange field. Symmetry lets the spins cant when they lie along some of these directions. The projected form leaves out the energy of that canting, which can exceed the whole anisotropy, and reverse its sign. Second variation in the multicollinear form, which includes canting but can also give an ion a false anisotropy, above all one of spin ½, would make the whole energy along [1 −0.11 0] less that along c −0.068 meV per magnetic atom, in place of −0.087.", "The finest k-mesh has 288 points, with a smearing of 0.05 eV. The directions are compared by their free energies at that smearing. The PAW data and the cutoff, of 594 eV, are the defaults of the DFT code."]}, "run_times": {"this_property": ["r²SCAN single point (36 atoms, 36 k-points, spin-polarised): 16 s on 8 vCPUs (Intel Xeon).", "NumPy and SciPy, dipolar sum over the spin density: 12 s on 8 vCPUs (Intel Xeon).", "r²SCAN single point with force-theorem magnetic anisotropy, continued from the converged state, 3 runs (36 atoms, 36 k-points, spin-polarised): from 92 s to 5.8 min (288-point k-mesh for the non-self-consistent bands) on 8 vCPUs (Intel Xeon), summing to 12 min.", "Together these used 97 vCPU-minutes."]}}